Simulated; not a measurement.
{"formula": "C3H10BaNO9P3", "space_group": "P-1", "property": "band gap under pressure", "method": {"name": "r²SCAN+rVV10, from cells of slightly less and more volume with the shape and atoms relaxed, at 0 K", "program": "dft", "known_error": "In our tests of r²SCAN on nine mostly stiff crystals without moments, the gap's dE/d ln V was on average 1.0 eV from the measured one and its dE/dP 7 meV per GPa, though a soft crystal's error per GPa can be many times that."}, "notes": ["The remaining notes are on the crystal's structure and ground state.", "The gap in r²SCAN+rVV10 is typically 20 to 30% too narrow, by our tests."], "structure": {"cell": {"a": 7.608, "b": 8.37, "c": 9.108, "alpha": 101.88, "beta": 96.12, "gamma": 107.34}, "sites": [["Ba", "2i", 0.1053, 0.2756, 0.4435], ["C", "2i", 0.0834, 0.7164, 0.1298], ["C", "2i", 0.3546, 0.6646, 0.0233], ["C", "2i", 0.4055, 0.8411, 0.2915], ["P", "2i", 0.0161, 0.1102, 0.8154], ["P", "2i", 0.2922, 0.6646, 0.8233], ["P", "2i", 0.3736, 0.6849, 0.4077], ["O", "2i", 0.0675, 0.0963, 0.6602], ["O", "2i", 0.1079, 0.6937, 0.8001], ["O", "2i", 0.1312, 0.0514, 0.1705], ["O", "2i", 0.186, 0.6486, 0.4557], ["O", "2i", 0.1985, 0.1665, 0.9389], ["O", "2i", 0.3059, 0.4972, 0.7307], ["O", "2i", 0.3734, 0.5089, 0.304], ["O", "2i", 0.4592, 0.8231, 0.8067], ["O", "2i", 0.4555, 0.2362, 0.4673], ["N", "2i", 0.2908, 0.787, 0.1337], ["H", "2i", 0.0221, 0.6531, 0.0107], ["H", "2i", 0.0577, 0.6237, 0.1999], ["H", "2i", 0.1741, 0.1255, 0.0351], ["H", "2i", 0.2926, 0.5354, 0.039], ["H", "2i", 0.314, 0.9011, 0.1005], ["H", "2i", 0.3741, 0.9523, 0.3545], ["H", "2i", 0.4476, 0.1152, 0.7207], ["H", "2i", 0.4979, 0.8006, 0.7043], ["H", "2i", 0.5043, 0.5044, 0.2871], ["H", "2i", 0.5066, 0.7022, 0.0529]], "relaxed_in": "r²SCAN+rVV10", "starting_structure": "a measured one from the Crystallography Open Database"}, "values": {"gap_slope_with_pressure_meV_per_GPa": 82.4, "gap_slope_with_log_volume_eV": -3.12, "least_direct_gap_slope_with_log_volume_eV": -3.73, "hydrostatic_bulk_modulus_GPa": 37.9}, "ground_state": {"method": "r²SCAN+rVV10", "program": "dft", "energy_above_hull_meV_per_atom": 116, "band_gap_eV": 6.42, "magnetic_order": "none"}, "notes_on_the_results": {"notes": ["With 2% less and more volume (steps of 0.02 in ln V), and the shape and atoms relaxed, the pressure changes by +0.81 and −0.71 GPa, which is a bulk modulus of 37.9 GPa. Each 1% of volume changes a by 0.30%, b by 0.42% and c by 0.15%, and the angles too.", "The r²SCAN+rVV10 gap changes by +62 meV when squeezed and by −63 meV when stretched, so dE/d ln V is −3.12 eV and dE/dP is 82.4 meV per GPa.", "The least direct gap changes by +74 meV when squeezed and by −75 meV when stretched, so its dE/d ln V is −3.73 eV and its dE/dP is 98.5 meV per GPa."]}, "run_times": {"this_property": ["r²SCAN+rVV10 relaxation in a fixed cell, 11 runs (54 atoms, 80 k-points): from 46 s (4 steps) to 2.0 min (8 steps) on 16 vCPUs (AMD EPYC), summing to 14 min.", "r²SCAN+rVV10 single point with band energies, 3 runs (54 atoms, 18 k-points, bands at 61 k-points): 20 to 23 s each on 16 vCPUs (AMD EPYC), summing to 65 s.", "Together these used 4.0 vCPU-hours."]}}